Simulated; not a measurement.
{"material": "amorphous TiO₂ on Si", "family": "amorphous insulators on silicon, germanium and other cubic channels", "design": {"channel": "Si", "host": "Ti", "guest": null, "share": 0.4, "nitrogen": 0}, "what": "one periodic stack of amorphous TiO₂ and Si(001), with two interfaces", "formula": "Ti38O92Si88", "method": "A stack is periodic, with two abrupt interfaces on Si(001), and has no native oxide, interlayer, hydrogen or fixed charge. The insulator has just enough extra anions to take the electrons of the faces' cut bonds. The insulator was melted and quenched between the faces by the learned potential PET-MAD, with every mass set to 25 u, under restraints that keep the channel whole, its back bonds free of anions, the anions apart and the film unpolarised. Then r²SCAN relaxed it for up to about eight steps at one k-point, with the channel's inner planes held, and lined up the two sides by the potentials at their atoms. The insulator's edges are medians over 6 cells of the glass alone, which PET-MAD quenched and r²SCAN relaxed. They are from PBE0 with 1/ε∞ of exact exchange, in one snapshot of PET-MAD's zero-point and 300 K vibrations. The channel's edges are HSE06's at r²SCAN's lattice, with the valence edge raised as spin–orbit coupling raises r²SCAN's. The code is our DFT code, but for the channel's lattice and spin–orbit shift and the glass's ε∞, which are VASP's.", "check_against_measurements": {"summary": "This method failed its check, against internal photoemission from one group on 12 channels and photoemission from seven groups on silicon. Between channels, a change in the insulator's conduction edge over the channel's valence edge was 0.68 eV off (root mean square), where 0.5 was allowed and predicting no change gives 0.70. A change of insulator was 0.69 eV off for electrons, against 0.64, and 0.87 for holes, against 0.92. Without silica, both were about twice as far off as predicting no change. Against internal photoemission, the conduction edges of insulators other than silica lay 0.5 eV too low on silicon, on average, and 0.5 eV too high on germanium. Barriers for holes were 0.7 eV too high on average, and Al₂O₃'s and HfO₂'s on silicon 0.9 to 2.3 eV too high. Nine of the alloy channels weren't compared, SiGe among them. The channel's gap, which the barrier for electrons subtracts, is unchecked, as are the density, the permittivity and the bonds.", "properties": {}}, "caveats": ["The potential feels no long-range field, and it sets where the ions near the interface end up, and so the interface's dipole. Melting eight pairs again in r²SCAN moved their mean barriers by up to 0.7 eV, and the standard errors leave that out.", "A stack has a gap if r²SCAN gives it over 0.3 eV at its one k-point. The others are averaged in, and the mean is unsound if they are the majority.", "By our own rule, a cell is partly crystallised if its cations' strongest Bragg peak is over half a perfect crystal's. Glassy ones have 0.15 to 0.4 of it, and some lie between.", "The hybrid's gaps of these glasses can miss those of real films by about 2 eV either way. Silica's is 9.9 eV against a measured 8.9 (Afanas'ev and Stesmans, 2000)."], "against_photoemission": "In this design's mean, the barrier for holes is 1.27 eV above one group's measured value.", "this_stack": {"electron_barrier_ev": 0.187, "hole_barrier_ev": null, "r2scan_gap_at_one_k_point_ev": 0.448}, "mean_of_all_stacks": {"electron_barrier_ev": null, "hole_barrier_ev": null, "percent_with_a_gap": 20.0}, "partly_crystallised": false, "strongest_bragg_peak_of_the_cations": 0.182, "mean_atom_of_the_channel_faces": {"bonds_to_insulator_anions": 2.0, "bonds_to_insulator_cations": 0.0, "bonds_along_the_face": 0.0, "share_with_under_four_bonds": 0.0}, "largest_force_left_ev_angstrom": 0.076, "quench_ps": 14.7, "structure_from_learned_potential": {"lattice_angstrom": [[10.88, 0.0, 0.0], [0.0, 10.88, 0.0], [0.0, 0.0, 30.624]], "sites_fractional": [["Si", 0.9733, 0.9748, 0.4456], ["Si", 0.2756, 0.2688, 0.4417], ["Si", 0.0182, 0.5206, 0.4439], ["Si", 0.2249, 0.7302, 0.4436], ["Si", 0.5134, 0.0111, 0.4352], ["Si", 0.7208, 0.216, 0.4482], ["Si", 0.4807, 0.4783, 0.4447], ["Si", 0.7647, 0.7714, 0.4366], ["Si", 0.1237, 0.3734, 0.4014], ["Si", 0.3744, 0.1284, 0.3955], ["Si", 0.1222, 0.8766, 0.4007], ["Si", 0.3755, 0.6254, 0.4015], ["Si", 0.6271, 0.3707, 0.4026], ["Si", 0.8736, 0.1249, 0.4027], ["Si", 0.6259, 0.8756, 0.3928], ["Si", 0.8757, 0.6224, 0.3983], ["Si", 0.9984, 0.249, 0.3572], ["Si", 0.2471, 0.9991, 0.3553], ["Si", 0.0005, 0.7504, 0.3549], ["Si", 0.2494, 0.4998, 0.3562], ["Si", 0.5036, 0.2532, 0.3543], ["Si", 0.7543, 0.005, 0.3538], ["Si", 0.4967, 0.7463, 0.3545], ["Si", 0.7484, 0.4965, 0.3564], ["Si", 0.125, 0.125, 0.3109], ["Si", 0.375, 0.375, 0.3109], ["Si", 0.125, 0.625, 0.3109], ["Si", 0.375, 0.875, 0.3109], ["Si", 0.625, 0.125, 0.3109], ["Si", 0.875, 0.375, 0.3109], ["Si", 0.625, 0.625, 0.3109], ["Si", 0.875, 0.875, 0.3109], ["Si", 0.0, 0.0, 0.2665], ["Si", 0.25, 0.25, 0.2665], ["Si", 0.0, 0.5, 0.2665], ["Si", 0.25, 0.75, 0.2665], ["Si", 0.5, 0.0, 0.2665], ["Si", 0.75, 0.25, 0.2665], ["Si", 0.5, 0.5, 0.2665], ["Si", 0.75, 0.75, 0.2665], ["Si", 0.125, 0.375, 0.222], ["Si", 0.375, 0.125, 0.222], ["Si", 0.125, 0.875, 0.222], ["Si", 0.375, 0.625, 0.222], ["Si", 0.625, 0.375, 0.222], ["Si", 0.875, 0.125, 0.222], ["Si", 0.625, 0.875, 0.222], ["Si", 0.875, 0.625, 0.222], ["Si", 0.0, 0.25, 0.1776], ["Si", 0.25, 0.0, 0.1776], ["Si", 0.0, 0.75, 0.1776], ["Si", 0.25, 0.5, 0.1776], ["Si", 0.5, 0.25, 0.1776], ["Si", 0.75, 0.0, 0.1776], ["Si", 0.5, 0.75, 0.1776], ["Si", 0.75, 0.5, 0.1776], ["Si", 0.125, 0.125, 0.1332], ["Si", 0.375, 0.375, 0.1332], ["Si", 0.125, 0.625, 0.1332], ["Si", 0.375, 0.875, 0.1332], ["Si", 0.625, 0.125, 0.1332], ["Si", 0.875, 0.375, 0.1332], ["Si", 0.625, 0.625, 0.1332], ["Si", 0.875, 0.875, 0.1332], ["Si", 0.9974, 0.0081, 0.0877], ["Si", 0.2439, 0.2524, 0.0876], ["Si", 0.0039, 0.4996, 0.0892], ["Si", 0.2523, 0.7496, 0.0863], ["Si", 0.5028, 0.996, 0.0868], ["Si", 0.7494, 0.2455, 0.0884], ["Si", 0.4965, 0.5007, 0.0892], ["Si", 0.7479, 0.751, 0.0905], ["Si", 0.1175, 0.3769, 0.0403], ["Si", 0.3759, 0.1287, 0.0459], ["Si", 0.1248, 0.8833, 0.045], ["Si", 0.3766, 0.6181, 0.0402], ["Si", 0.6186, 0.3692, 0.0471], ["Si", 0.8724, 0.1304, 0.0394], ["Si", 0.6239, 0.8592, 0.0413], ["Si", 0.8792, 0.6305, 0.049], ["Si", 0.9569, 0.297, 0.9936], ["Si", 0.261, 0.9997, 0.0014], ["Si", 0.9834, 0.7713, 0.0033], ["Si", 0.2645, 0.4765, 0.9952], ["Si", 0.474, 0.2722, 0.9997], ["Si", 0.7723, 0.9668, 0.0011], ["Si", 0.5423, 0.6914, 0.9952], ["Si", 0.7523, 0.4982, 0.0108], ["O", 0.0572, 0.4079, 0.7988], ["O", 0.7033, 0.0118, 0.957], ["Ti", 0.1307, 0.6401, 0.9151], ["O", 0.6787, 0.1175, 0.7486], ["Ti", 0.7246, 0.9445, 0.6131], ["Ti", 0.5425, 0.6416, 0.8784], ["O", 0.4766, 0.812, 0.8735], ["O", 0.8034, 0.6603, 0.8113], ["O", 0.4245, 0.3936, 0.6229], ["O", 0.0424, 0.6418, 0.5708], ["Ti", 0.2763, 0.3175, 0.6324], ["Ti", 0.3773, 0.8378, 0.9259], ["O", 0.083, 0.9144, 0.5815], ["Ti", 0.9154, 0.2727, 0.8921], ["Ti", 0.637, 0.5988, 0.7737], ["O", 0.0618, 0.118, 0.7766], ["Ti", 0.1481, 0.7686, 0.5928], ["O", 0.8799, 0.8701, 0.9857], ["O", 0.6059, 0.0603, 0.8713], ["Ti", 0.3879, 0.4152, 0.7453], ["O", 0.0546, 0.7027, 0.965], ["O", 0.965, 0.4802, 0.4915], ["Ti", 0.5775, 0.4458, 0.6147], ["O", 0.2403, 0.7664, 0.9095], ["O", 0.487, 0.2862, 0.749], ["O", 0.9974, 0.0309, 0.6899], ["O", 0.3163, 0.7767, 0.5814], ["O", 0.7469, 0.2428, 0.4994], ["O", 0.8324, 0.2595, 0.6526], ["Ti", 0.3765, 0.8688, 0.5222], ["Ti", 0.9668, 0.0037, 0.5526], ["O", 0.8057, 0.2624, 0.8061], ["O", 0.1213, 0.7116, 0.6461], ["O", 0.4654, 0.0203, 0.7239], ["O", 0.5524, 0.66, 0.82], ["O", 0.9349, 0.8924, 0.8144], ["O", 0.7282, 0.3374, 0.7264], ["Ti", 0.4169, 0.1796, 0.6981], ["Ti", 0.4925, 0.9639, 0.8463], ["O", 0.7439, 0.0166, 0.6724], ["O", 0.2496, 0.1138, 0.7263], ["O", 0.4788, 0.2124, 0.532], ["Ti", 0.6188, 0.6404, 0.5232], ["O", 0.3183, 0.0075, 0.5476], ["Ti", 0.4045, 0.3586, 0.8528], ["O", 0.3451, 0.1629, 0.647], ["O", 0.9583, 0.4266, 0.5919], ["O", 0.5337, 0.2755, 0.8323], ["O", 0.2094, 0.5214, 0.9488], ["O", 0.869, 0.8681, 0.4532], ["O", 0.3738, 0.0216, 0.8088], ["O", 0.4922, 0.7135, 0.9449], ["O", 0.5152, 0.7746, 0.5382], ["O", 0.4491, 0.9424, 0.4756], ["O", 0.8516, 0.8362, 0.6406], ["Ti", 0.0532, 0.5539, 0.6335], ["Ti", 0.2504, 0.1034, 0.9034], ["Ti", 0.6244, 0.9482, 0.7461], ["O", 0.3177, 0.4169, 0.8018], ["O", 0.1012, 0.2407, 0.6551], ["O", 0.5697, 0.2139, 0.6703], ["Ti", 0.797, 0.4735, 0.6979], ["O", 0.4593, 0.4955, 0.8812], ["Ti", 0.9657, 0.2697, 0.6198], ["O", 0.849, 0.4044, 0.9847], ["O", 0.9741, 0.6622, 0.8875], ["O", 0.1855, 0.4683, 0.6336], ["O", 0.2377, 0.198, 0.486], ["O", 0.9691, 0.2713, 0.7314], ["Ti", 0.318, 0.1719, 0.5381], ["O", 0.5346, 0.5277, 0.4911], ["O", 0.6644, 0.0847, 0.5844], ["Ti", 0.7158, 0.189, 0.6919], ["O", 0.5263, 0.2137, 0.9547], ["O", 0.9539, 0.5039, 0.6769], ["O", 0.5987, 0.9226, 0.8009], ["O", 0.6896, 0.7177, 0.4776], ["Ti", 0.1492, 0.761, 0.7484], ["O", 0.3736, 0.3772, 0.4553], ["Ti", 0.9694, 0.266, 0.7922], ["O", 0.5504, 0.5912, 0.5834], ["Ti", 0.6412, 0.1304, 0.9225], ["O", 0.3016, 0.2516, 0.8821], ["O", 0.7845, 0.8662, 0.7418], ["O", 0.616, 0.1085, 0.4525], ["O", 0.4946, 0.5485, 0.7357], ["O", 0.9883, 0.1751, 0.85], ["O", 0.7657, 0.2291, 0.9097], ["Ti", 0.8954, 0.7667, 0.7782], ["O", 0.3556, 0.8959, 0.9817], ["O", 0.237, 0.2676, 0.5766], ["O", 0.1232, 0.624, 0.4539], ["O", 0.6523, 0.4515, 0.7945], ["O", 0.7007, 0.6165, 0.893], ["O", 0.7745, 0.5896, 0.5451], ["Ti", 0.4162, 0.6999, 0.7159], ["O", 0.3704, 0.3728, 0.9849], ["Ti", 0.883, 0.9046, 0.6905], ["Ti", 0.0568, 0.0062, 0.8213], ["O", 0.6616, 0.3481, 0.5783], ["O", 0.2981, 0.8317, 0.7221], ["O", 0.2571, 0.6149, 0.7507], ["O", 0.0114, 0.0174, 0.4943], ["O", 0.0548, 0.6722, 0.7894], ["O", 0.31, 0.3424, 0.7004], ["O", 0.2067, 0.0826, 0.9608], ["O", 0.2624, 0.7817, 0.4915], ["O", 0.0015, 0.2616, 0.9443], ["Ti", 0.0787, 0.1597, 0.7105], ["O", 0.8268, 0.9266, 0.5624], ["O", 0.9548, 0.1543, 0.5782], ["O", 0.3844, 0.0033, 0.9015], ["O", 0.4228, 0.6804, 0.6576], ["O", 0.9971, 0.794, 0.7235], ["O", 0.5489, 0.7826, 0.7317], ["Ti", 0.6516, 0.2817, 0.7852], ["O", 0.6818, 0.4962, 0.6566], ["O", 0.6539, 0.591, 0.9857], ["O", 0.771, 0.6034, 0.7324], ["O", 0.1675, 0.9026, 0.7836], ["O", 0.5893, 0.8487, 0.6172], ["O", 0.1499, 0.0099, 0.87], ["Ti", 0.1659, 0.5324, 0.8042], ["Ti", 0.64, 0.2102, 0.5473], ["Ti", 0.4746, 0.7342, 0.6042], ["O", 0.184, 0.5641, 0.8591], ["Ti", 0.9261, 0.5338, 0.5463], ["O", 0.8954, 0.4262, 0.8721], ["Ti", 0.8467, 0.5864, 0.8659], ["Ti", 0.3144, 0.9839, 0.7551]]}, "structure_after_r2scan": {"lattice_angstrom": [[10.88, 0.0, 0.0], [0.0, 10.88, 0.0], [0.0, 0.0, 30.624]], "sites_fractional": [["Si", 0.9723, 0.9758, 0.4449], ["Si", 0.2781, 0.2697, 0.4418], ["Si", 0.0191, 0.5209, 0.4427], ["Si", 0.2227, 0.729, 0.4444], ["Si", 0.5155, 0.012, 0.4347], ["Si", 0.7203, 0.2161, 0.4477], ["Si", 0.4799, 0.4791, 0.4448], ["Si", 0.7675, 0.7727, 0.4365], ["Si", 0.1251, 0.3728, 0.4016], ["Si", 0.3752, 0.1287, 0.3959], ["Si", 0.1229, 0.877, 0.4016], ["Si", 0.3745, 0.6264, 0.4024], ["Si", 0.6267, 0.3717, 0.4033], ["Si", 0.8733, 0.1261, 0.4027], ["Si", 0.6267, 0.8749, 0.3932], ["Si", 0.8761, 0.6229, 0.3983], ["Si", 0.9991, 0.2494, 0.3568], ["Si", 0.2476, 0.9991, 0.3554], ["Si", 0.0013, 0.7512, 0.3549], ["Si", 0.25, 0.5002, 0.3562], ["Si", 0.504, 0.2534, 0.3543], ["Si", 0.7542, 0.0049, 0.3537], ["Si", 0.4965, 0.7462, 0.3546], ["Si", 0.7483, 0.4966, 0.3562], ["Si", 0.125, 0.125, 0.3109], ["Si", 0.375, 0.375, 0.3109], ["Si", 0.125, 0.625, 0.3109], ["Si", 0.375, 0.875, 0.3109], ["Si", 0.625, 0.125, 0.3109], ["Si", 0.875, 0.375, 0.3109], ["Si", 0.625, 0.625, 0.3109], ["Si", 0.875, 0.875, 0.3109], ["Si", 0.0, 0.0, 0.2665], ["Si", 0.25, 0.25, 0.2665], ["Si", 0.0, 0.5, 0.2665], ["Si", 0.25, 0.75, 0.2665], ["Si", 0.5, 0.0, 0.2665], ["Si", 0.75, 0.25, 0.2665], ["Si", 0.5, 0.5, 0.2665], ["Si", 0.75, 0.75, 0.2665], ["Si", 0.125, 0.375, 0.222], ["Si", 0.375, 0.125, 0.222], ["Si", 0.125, 0.875, 0.222], ["Si", 0.375, 0.625, 0.222], ["Si", 0.625, 0.375, 0.222], ["Si", 0.875, 0.125, 0.222], ["Si", 0.625, 0.875, 0.222], ["Si", 0.875, 0.625, 0.222], ["Si", 0.0, 0.25, 0.1776], ["Si", 0.25, 0.0, 0.1776], ["Si", 0.0, 0.75, 0.1776], ["Si", 0.25, 0.5, 0.1776], ["Si", 0.5, 0.25, 0.1776], ["Si", 0.75, 0.0, 0.1776], ["Si", 0.5, 0.75, 0.1776], ["Si", 0.75, 0.5, 0.1776], ["Si", 0.125, 0.125, 0.1332], ["Si", 0.375, 0.375, 0.1332], ["Si", 0.125, 0.625, 0.1332], ["Si", 0.375, 0.875, 0.1332], ["Si", 0.625, 0.125, 0.1332], ["Si", 0.875, 0.375, 0.1332], ["Si", 0.625, 0.625, 0.1332], ["Si", 0.875, 0.875, 0.1332], ["Si", 0.9986, 0.0072, 0.0879], ["Si", 0.2446, 0.2524, 0.0881], ["Si", 0.0046, 0.4993, 0.0898], ["Si", 0.2531, 0.7498, 0.0866], ["Si", 0.5037, 0.9952, 0.0874], ["Si", 0.7498, 0.2451, 0.0889], ["Si", 0.4965, 0.5005, 0.0896], ["Si", 0.7482, 0.7511, 0.0909], ["Si", 0.119, 0.3774, 0.0408], ["Si", 0.3779, 0.1293, 0.0468], ["Si", 0.1259, 0.8827, 0.0449], ["Si", 0.3778, 0.6194, 0.0405], ["Si", 0.6191, 0.3691, 0.048], ["Si", 0.873, 0.13, 0.0399], ["Si", 0.6244, 0.8601, 0.0416], ["Si", 0.8801, 0.6304, 0.0501], ["Si", 0.9575, 0.2972, 0.9959], ["Si", 0.2633, 0.0012, 0.0027], ["Si", 0.9823, 0.7706, 0.0047], ["Si", 0.267, 0.4767, 0.9966], ["Si", 0.4751, 0.2729, 0.0012], ["Si", 0.7738, 0.9667, 0.0023], ["Si", 0.5454, 0.6917, 0.9969], ["Si", 0.7533, 0.4982, 0.0126], ["O", 0.0623, 0.4171, 0.8022], ["O", 0.706, 0.0131, 0.9577], ["Ti", 0.1331, 0.6432, 0.9173], ["O", 0.6838, 0.1167, 0.7496], ["Ti", 0.7297, 0.9471, 0.6129], ["Ti", 0.5499, 0.6456, 0.8789], ["O", 0.478, 0.8127, 0.8739], ["O", 0.8102, 0.6641, 0.8102], ["O", 0.4283, 0.3906, 0.623], ["O", 0.0455, 0.6377, 0.568], ["Ti", 0.2782, 0.317, 0.6321], ["Ti", 0.3818, 0.8388, 0.9279], ["O", 0.084, 0.9135, 0.5786], ["Ti", 0.9175, 0.2773, 0.8947], ["Ti", 0.6393, 0.6028, 0.772], ["O", 0.0672, 0.1309, 0.7788], ["Ti", 0.1493, 0.7673, 0.5888], ["O", 0.8801, 0.8695, 0.9865], ["O", 0.61, 0.0625, 0.8723], ["Ti", 0.3926, 0.4146, 0.7458], ["O", 0.0497, 0.6991, 0.9657], ["O", 0.961, 0.4747, 0.4896], ["Ti", 0.579, 0.4473, 0.6132], ["O", 0.24, 0.7726, 0.9135], ["O", 0.4904, 0.2847, 0.7494], ["O", 0.9951, 0.0401, 0.694], ["O", 0.3191, 0.7774, 0.5815], ["O", 0.7495, 0.2428, 0.4994], ["O", 0.8361, 0.2678, 0.6549], ["Ti", 0.3783, 0.87, 0.5216], ["Ti", 0.9662, 0.0045, 0.5514], ["O", 0.8095, 0.2709, 0.8066], ["O", 0.1212, 0.7131, 0.6423], ["O", 0.4679, 0.0228, 0.726], ["O", 0.5625, 0.6635, 0.8204], ["O", 0.9362, 0.9031, 0.8179], ["O", 0.7298, 0.3335, 0.7269], ["Ti", 0.4191, 0.1799, 0.6989], ["Ti", 0.4966, 0.9658, 0.848], ["O", 0.7466, 0.0163, 0.6733], ["O", 0.2523, 0.1194, 0.7287], ["O", 0.4831, 0.2147, 0.5335], ["Ti", 0.6208, 0.6422, 0.5227], ["O", 0.3233, 0.0087, 0.5489], ["Ti", 0.4102, 0.3632, 0.8536], ["O", 0.3439, 0.1624, 0.6485], ["O", 0.9612, 0.4248, 0.5905], ["O", 0.5376, 0.2785, 0.8331], ["O", 0.2125, 0.5238, 0.9499], ["O", 0.87, 0.8687, 0.455], ["O", 0.3772, 0.0268, 0.8114], ["O", 0.4975, 0.7159, 0.9459], ["O", 0.5178, 0.7772, 0.5386], ["O", 0.4496, 0.9429, 0.4753], ["O", 0.8595, 0.8422, 0.6412], ["Ti", 0.0549, 0.554, 0.6306], ["Ti", 0.2589, 0.1079, 0.9047], ["Ti", 0.6278, 0.9484, 0.7472], ["O", 0.3234, 0.4215, 0.8025], ["O", 0.1024, 0.2441, 0.6562], ["O", 0.5714, 0.2101, 0.6711], ["Ti", 0.7998, 0.4661, 0.6959], ["O", 0.4673, 0.4989, 0.8818], ["Ti", 0.9675, 0.2719, 0.6204], ["O", 0.8508, 0.4048, 0.9865], ["O", 0.9789, 0.6679, 0.8865], ["O", 0.1877, 0.4685, 0.6329], ["O", 0.2409, 0.1977, 0.4866], ["O", 0.977, 0.2848, 0.7329], ["Ti", 0.3221, 0.1714, 0.5378], ["O", 0.5348, 0.5295, 0.4917], ["O", 0.6734, 0.0906, 0.5864], ["Ti", 0.7181, 0.1868, 0.6924], ["O", 0.5274, 0.213, 0.9559], ["O", 0.9539, 0.507, 0.6737], ["O", 0.602, 0.9239, 0.8019], ["O", 0.6931, 0.719, 0.4781], ["Ti", 0.1539, 0.7693, 0.7506], ["O", 0.374, 0.378, 0.4573], ["Ti", 0.9742, 0.2766, 0.7938], ["O", 0.5522, 0.5949, 0.5841], ["Ti", 0.644, 0.1323, 0.9241], ["O", 0.3092, 0.2569, 0.8837], ["O", 0.7887, 0.8674, 0.7431], ["O", 0.6168, 0.1076, 0.4543], ["O", 0.4935, 0.5512, 0.7359], ["O", 0.9878, 0.1799, 0.8515], ["O", 0.7674, 0.2342, 0.9119], ["Ti", 0.9034, 0.7772, 0.7814], ["O", 0.3609, 0.8991, 0.9832], ["O", 0.2394, 0.2651, 0.5773], ["O", 0.121, 0.624, 0.457], ["O", 0.6508, 0.4539, 0.793], ["O", 0.7083, 0.6256, 0.8937], ["O", 0.7769, 0.5888, 0.5458], ["Ti", 0.4178, 0.7039, 0.7165], ["O", 0.3713, 0.3721, 0.9854], ["Ti", 0.8868, 0.9079, 0.6918], ["Ti", 0.0573, 0.0197, 0.8241], ["O", 0.6679, 0.3509, 0.5777], ["O", 0.3033, 0.8377, 0.7248], ["O", 0.2606, 0.6243, 0.7532], ["O", 0.0094, 0.0232, 0.4939], ["O", 0.0607, 0.6825, 0.7923], ["O", 0.3131, 0.3447, 0.7011], ["O", 0.2117, 0.0844, 0.9613], ["O", 0.2611, 0.7819, 0.4927], ["O", 0.0038, 0.2638, 0.946], ["Ti", 0.082, 0.1681, 0.7124], ["O", 0.8277, 0.9247, 0.5619], ["O", 0.9539, 0.1501, 0.5816], ["O", 0.3902, 0.0049, 0.9033], ["O", 0.4252, 0.6879, 0.6584], ["O", 0.0021, 0.8, 0.7253], ["O", 0.554, 0.7809, 0.7333], ["Ti", 0.6556, 0.2842, 0.7856], ["O", 0.6785, 0.4914, 0.6571], ["O", 0.656, 0.5913, 0.9869], ["O", 0.7722, 0.5927, 0.7314], ["O", 0.1687, 0.9128, 0.7848], ["O", 0.5939, 0.8523, 0.6175], ["O", 0.1562, 0.0175, 0.8707], ["Ti", 0.1736, 0.541, 0.8058], ["Ti", 0.6449, 0.2121, 0.5471], ["Ti", 0.4775, 0.7388, 0.6039], ["O", 0.1945, 0.5733, 0.8602], ["Ti", 0.9271, 0.5304, 0.5439], ["O", 0.8986, 0.4313, 0.8744], ["Ti", 0.8522, 0.5916, 0.8657], ["Ti", 0.3171, 0.9898, 0.7577]]}, "definitions": "The barrier for holes is the channel's valence edge less the insulator's, and that for electrons is the insulator's conduction edge less the channel's. By our own rule, the glass's valence edge passes over one filled level for every 20 anions, which in oxides usually puts it 0.2 to 0.7 eV under the highest, and with nitrogen can put it further. Its conduction edge passes over up to as many empty levels that are spread over fewer than ten atoms.", "notes_on_the_results": {"why_null": "Most of this design's stacks have no gap, so charge can cross their interfaces and pin the line-up. The mean barriers are left null, as are those of each stack with no gap. The main method's barriers for holes are left null, as their mean misses the measurements on this pair by over 1 eV. So are any other method's that miss by as much, and any estimate that is made from them. Those for electrons share the same line-up and weren't compared, so they're doubtful too."}, "run_times": ["r²SCAN and HSE06 on the channel's crystal in our DFT code (8 atoms): 26 s on 16 vCPUs (Intel Xeon).", "melt, quench and vibrations of the glass with PET-MAD, 6 runs (105 atoms): 1,273 to 3,228 s each on 4 vCPUs (AMD EPYC, Intel Xeon).", "r²SCAN relaxation of the glass in our DFT code, 6 runs (105 atoms): 143 to 1,404 s each on 16 vCPUs (AMD EPYC, Intel Xeon).", "levels of the glass in our DFT code, once with HSE06 and twice with dielectric-dependent PBE0, 6 runs (105 atoms): 282 to 732 s each on 16 vCPUs (AMD EPYC).", "melt and quench of the insulator on the channel with PET-MAD, 10 runs (218 atoms): 821 to 1,758 s each on 16 vCPUs (AMD EPYC, Intel Xeon).", "r²SCAN relaxation of the stack in our DFT code, 10 runs (218 atoms): 138 to 265 s each on 16 vCPUs (AMD EPYC)."]}